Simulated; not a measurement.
{"formula": "Rb2Ag2UTe4", "space_group": "C2/m", "property": "electric field gradients and quadrupole couplings", "method": {"name": "r²SCAN+rVV10", "program": "dft", "known_error": "In our tests on 74 crystals, none a known magnet or with a U, 83 quadrupole couplings lay typically 10% from the measured ones, but small ones can be far off, and in four salts with nearly degenerate d orbitals Fe's Mössbauer splittings were mostly 1.6 to 3 times too large."}, "notes": ["The gradients are for atoms at rest. Vzz is the tensor's principal value of largest size. A coupling is the size of eQVzz/h, for the isotope's tabulated quadrupole moment Q (Stone, IAEA, INDC(NDS)-0833, 2021). A site's number counts its element's sites in the structure's order.", "Spin–orbit coupling is left out, which can move the gradients at and beside U and Te. In our tests it moved some heavy elements' by next to nothing, and Bi's in Bi₂Se₃ by over half.", "The gradients are those of the magnetic state, whose order, uneven filling of the orbitals or slight distortion can give a site a gradient or an asymmetry that the structure's symmetry forbids. Where it makes a site's atoms differ, the largest is given. An NQR line leaves out the hyperfine field of that order, which would split it.", "The remaining notes are on the crystal's structure and ground state.", "A partly filled 5f shell has several states in r²SCAN, and a calculation can end in one that is up to 0.1 eV per atom above the lowest, with another gap and another ranking of the magnetic orders.", "The ground state's moments on uranium are the spins alone, without the orbital moments that spin–orbit coupling brings. The real moments on uranium, and their order, may be quite different, or they may vanish.", "Spin–orbit coupling, which is left out, splits the 5f bands of uranium, and may change the band gap markedly.", "r²SCAN+rVV10 can choose the wrong magnetic order, or give one to a crystal that really has none."], "caution": "Some of these results are doubtful; see the notes after them.", "structure": {"cell": {"a": 16.282, "b": 4.51, "c": 8.615, "beta": 109.71}, "sites": [["Rb", "4i", 0.1332, 0, 0.5713], ["Ag", "4i", 0.316, 0, 0.0132], ["U", "2a", 0, 0, 0], ["Te", "4i", 0.1956, 0, 0.1949], ["Te", "4i", 0.4869, 0, 0.2391]], "relaxed_in": "r²SCAN+rVV10", "starting_structure": "a calculated one from the Alexandria database"}, "values": {"sites": {"Rb": {"Vzz_1e21_V_per_m2": -1.45, "asymmetry": 0.1, "Vzz_axis": "at 57° to its shortest bond (to Te)", "isotope": "87Rb", "quadrupole_coupling_size_MHz": 4.67, "highest_NQR_line_MHz": 2.34}, "Ag": {"Vzz_1e21_V_per_m2": -1.11, "asymmetry": 0.72}, "U": {"Vzz_1e21_V_per_m2": null}, "Te1": {"Vzz_1e21_V_per_m2": 14.1, "asymmetry": 0.9}, "Te2": {"Vzz_1e21_V_per_m2": 13.5, "asymmetry": 0.18}}}, "ground_state": {"method": "r²SCAN+rVV10", "program": "dft", "energy_above_hull_meV_per_atom": null, "magnetic_order": "antiferromagnetic"}, "notes_on_the_results": {"notes": ["In 10²¹ V/m², Vzz comes out as +9.13 (asymmetry 0.69) at U. That isn't given as a value, since the f shell may be partly filled, and this calculation can't be relied on for which of its orbitals are filled.", "Where the asymmetry is near 1, Vzz's sign and axis say little.", "The remaining notes are on the crystal's structure and ground state.", "In r²SCAN+rVV10, a gap as narrow as this crystal's is often half the real one, or less.", "The f electrons can settle in several states here, and a plain start needn't reach the lowest. So after a first relaxation and search of the magnetic orders, the DFT code searched for it, on coarse settings and with no symmetry imposed. The r²SCAN+rVV10 structure and order were then found again, starting from that search's orbitals, which have less symmetry than the structure that is given, as the final ones may. A lower state may still exist, as in a larger cell. The crystal isn't compared with competing phases, since their orbitals weren't searched in that way. The ground state wasn't run with spin–orbit coupling."]}, "run_times": {"this_property": ["r²SCAN+rVV10 single point with electric field gradients (18 atoms, 64 k-points, spin-polarised): 25 min on 4 vCPUs (Intel Xeon)."]}}